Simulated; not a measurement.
{"material": "amorphous In₀.₅Y₀.₅O₁.₂₉N₀.₁₄ on GaN", "family": "amorphous insulators on GaN and silicon carbide", "design": {"channel": "GaN", "host": "In", "guest": "Y", "share": 0.5, "nitrogen": 0.1}, "what": "one periodic stack of amorphous In₀.₅Y₀.₅O₁.₂₉N₀.₁₄ and GaN(0001), with two interfaces", "formula": "Ga120In24Y24H18N128O69", "method": "Quenched from the melt with the learned potential PET-MAD, and partly relaxed in r²SCAN with the channel's inner planes held. The barriers use this stack's line-up, HSE06 edges for the channel, and dielectric-dependent PBE0 edges for the vibrating glass. The channel is two mirrored halves, whose backs are capped with hydrogen and face each other across a gap.", "check_against_measurements": {"summary": "Barriers for holes were compared with 18 photoemission values from three groups, mostly of simple oxides on GaN. A change of insulator within one group's values was 0.63 eV off, against 1.03 eV for predicting no change, but among the metal oxides alone it was hardly better than predicting no change. Barriers for electrons failed the same check (1.6 eV off, no better than no change), and oxynitrides, the interface's own dipole and the other properties are unchecked.", "properties": {"barrier for holes": {"bar": "missed, with an error in a change of 0.63 eV, where 0.5 was allowed and predicting no change gives 1.03", "least_change_taken_as_resolved": "0.65 eV"}}, "failed": {"barrier for electrons": "an error in a change of 1.63 eV, against a bar of 0.50 and 1.60 for predicting no change"}}, "known_limit": "Against 12 measured cases on GaN and SiC, ten of this method's conduction edges were within about 0.8 eV, as often high as low. MgO's was about 3 eV too low, and that of an oxide of Al and Ti 1.5 eV too high. So a change in the barrier for electrons between insulators was no better than predicting none.", "caveats": ["By our own rule, a cell is partly crystallised if its cations' strongest Bragg peak is over half a perfect crystal's. Glassy ones have 0.15 to 0.4 of it, and some lie between.", "The hybrid's gaps of these glasses can miss those of real films by about 2 eV either way. Silica's is 9.9 eV against a measured 8.9 (Afanas'ev and Stesmans, 2000), and MgO's barriers on GaN are 2.3 eV for holes and 0.1 for electrons, against a measured 1.2 and 2.8 (Supardan and colleagues, 2019)."], "quench_ps": 13.8, "partly_crystallised": false, "strongest_bragg_peak_of_the_cations": 0.304, "barriers_ev": {"electrons": -0.261, "holes": 0.527}, "r2scan_gap_at_one_k_point_ev": 1.445, "largest_force_left_ev_angstrom": 0.124, "structure_from_learned_potential": {"lattice_angstrom": [[9.567, 5.524, 0.0], [-9.567, 5.524, 0.0], [0.0, 0.0, 48.104]], "sites_fractional": [["Ga", 0.0072, 0.4999, 0.5836], ["Ga", 0.1607, 0.8256, 0.583], ["Ga", 0.0024, 0.0027, 0.583], ["Ga", 0.167, 0.3382, 0.583], ["Ga", 0.3407, 0.6681, 0.5851], ["Ga", 0.3336, 0.1626, 0.5855], ["Ga", 0.4971, 0.4919, 0.5831], ["Ga", 0.6673, 0.8365, 0.5841], ["Ga", 0.4928, 0.9977, 0.5833], ["Ga", 0.6764, 0.3369, 0.5854], ["Ga", 0.8311, 0.6675, 0.5726], ["Ga", 0.8306, 0.1564, 0.5875], ["N", 0.1723, 0.6649, 0.5702], ["N", 0.3253, 0.9953, 0.5697], ["N", 0.1697, 0.1696, 0.5706], ["N", 0.3362, 0.5009, 0.5696], ["N", 0.5022, 0.8348, 0.5701], ["N", 0.5036, 0.3283, 0.5706], ["N", 0.6619, 0.6656, 0.5698], ["N", 0.8343, 0.9971, 0.57], ["N", 0.6665, 0.1652, 0.5715], ["N", 0.8405, 0.5033, 0.5692], ["N", 0.9994, 0.8356, 0.5685], ["N", 0.9942, 0.3281, 0.5706], ["Ga", 0.168, 0.6663, 0.5297], ["Ga", 0.3329, 0.0003, 0.5295], ["Ga", 0.1682, 0.1678, 0.5299], ["Ga", 0.3332, 0.5003, 0.5295], ["Ga", 0.4996, 0.8335, 0.5297], ["Ga", 0.5003, 0.3317, 0.5301], ["Ga", 0.6627, 0.6668, 0.5283], ["Ga", 0.8334, 0.0005, 0.5297], ["Ga", 0.6672, 0.1662, 0.5306], ["Ga", 0.834, 0.4969, 0.5282], ["Ga", 0.0031, 0.8368, 0.5278], ["Ga", 0.9984, 0.3314, 0.53], ["N", 0.0, 0.5, 0.516], ["N", 0.1667, 0.8333, 0.516], ["N", 0.0, 0.0, 0.516], ["N", 0.1667, 0.3333, 0.516], ["N", 0.3333, 0.6667, 0.516], ["N", 0.3333, 0.1667, 0.516], ["N", 0.5, 0.5, 0.516], ["N", 0.6667, 0.8333, 0.516], ["N", 0.5, 0.0, 0.516], ["N", 0.6667, 0.3333, 0.516], ["N", 0.8333, 0.6667, 0.516], ["N", 0.8333, 0.1667, 0.516], ["Ga", 0.0, 0.5, 0.4753], ["Ga", 0.1667, 0.8333, 0.4753], ["Ga", 0.0, 0.0, 0.4753], ["Ga", 0.1667, 0.3333, 0.4753], ["Ga", 0.3333, 0.6667, 0.4753], ["Ga", 0.3333, 0.1667, 0.4753], ["Ga", 0.5, 0.5, 0.4753], ["Ga", 0.6667, 0.8333, 0.4753], ["Ga", 0.5, 0.0, 0.4753], ["Ga", 0.6667, 0.3333, 0.4753], ["Ga", 0.8333, 0.6667, 0.4753], ["Ga", 0.8333, 0.1667, 0.4753], ["N", 0.1667, 0.6667, 0.462], ["N", 0.3333, 1.0, 0.462], ["N", 0.1667, 0.1667, 0.462], ["N", 0.3333, 0.5, 0.462], ["N", 0.5, 0.8333, 0.462], ["N", 0.5, 0.3333, 0.462], ["N", 0.6667, 0.6667, 0.462], ["N", 0.8333, 1.0, 0.462], ["N", 0.6667, 0.1667, 0.462], ["N", 0.8333, 0.5, 0.462], ["N", 0.0, 0.8333, 0.462], ["N", 1.0, 0.3333, 0.462], ["Ga", 0.1667, 0.6667, 0.4213], ["Ga", 0.3333, 1.0, 0.4213], ["Ga", 0.1667, 0.1667, 0.4213], ["Ga", 0.3333, 0.5, 0.4213], ["Ga", 0.5, 0.8333, 0.4213], ["Ga", 0.5, 0.3333, 0.4213], ["Ga", 0.6667, 0.6667, 0.4213], ["Ga", 0.8333, 1.0, 0.4213], ["Ga", 0.6667, 0.1667, 0.4213], ["Ga", 0.8333, 0.5, 0.4213], ["Ga", 0.0, 0.8333, 0.4213], ["Ga", 1.0, 0.3333, 0.4213], ["N", 0.0, 0.5, 0.408], ["N", 0.1667, 0.8333, 0.408], ["N", 0.0, 0.0, 0.408], ["N", 0.1667, 0.3333, 0.408], ["N", 0.3333, 0.6667, 0.408], ["N", 0.3333, 0.1667, 0.408], ["N", 0.5, 0.5, 0.408], ["N", 0.6667, 0.8333, 0.408], ["N", 0.5, 0.0, 0.408], ["N", 0.6667, 0.3333, 0.408], ["N", 0.8333, 0.6667, 0.408], ["N", 0.8333, 0.1667, 0.408], ["Ga", 0.0, 0.5, 0.3673], ["Ga", 0.1667, 0.8333, 0.3673], ["Ga", 0.0, 0.0, 0.3673], ["Ga", 0.1667, 0.3333, 0.3673], ["Ga", 0.3333, 0.6667, 0.3673], ["Ga", 0.3333, 0.1667, 0.3673], ["Ga", 0.5, 0.5, 0.3673], ["Ga", 0.6667, 0.8333, 0.3673], ["Ga", 0.5, 0.0, 0.3673], ["Ga", 0.6667, 0.3333, 0.3673], ["Ga", 0.8333, 0.6667, 0.3673], ["Ga", 0.8333, 0.1667, 0.3673], ["N", 0.1667, 0.6667, 0.354], ["N", 0.3333, 1.0, 0.354], ["N", 0.1667, 0.1667, 0.354], ["N", 0.3333, 0.5, 0.354], ["N", 0.5, 0.8333, 0.354], ["N", 0.5, 0.3333, 0.354], ["N", 0.6667, 0.6667, 0.354], ["N", 0.8333, 1.0, 0.354], ["N", 0.6667, 0.1667, 0.354], ["N", 0.8333, 0.5, 0.354], ["N", 0.0, 0.8333, 0.354], ["N", 1.0, 0.3333, 0.354], ["H", 0.3333, 1.0, 0.3328], ["H", 0.1667, 0.1667, 0.3328], ["H", 0.3333, 0.5, 0.3328], ["H", 0.5, 0.8333, 0.3328], ["H", 0.6667, 0.6667, 0.3328], ["H", 0.6667, 0.1667, 0.3328], ["H", 0.8333, 0.5, 0.3328], ["H", 0.0, 0.8333, 0.3328], ["H", 1.0, 0.3333, 0.3328], ["Ga", 0.9985, 0.4977, 0.9979], ["Ga", 0.1655, 0.832, 0.0077], ["Ga", 0.9968, 0.995, 0.9996], ["Ga", 0.1654, 0.3307, 0.999], ["Ga", 0.332, 0.6642, 0.0003], ["Ga", 0.3275, 0.1679, 0.0001], ["Ga", 0.5021, 0.5047, 0.9964], ["Ga", 0.6656, 0.8347, 0.0004], ["Ga", 0.4978, 0.0023, 0.9969], ["Ga", 0.6634, 0.3331, 0.0074], ["Ga", 0.8331, 0.6649, 0.999], ["Ga", 0.8295, 0.1668, 0.9983], ["N", 0.1637, 0.6635, 0.0137], ["N", 0.3326, 0.0017, 0.0131], ["N", 0.1616, 0.1639, 0.0139], ["N", 0.3341, 0.4979, 0.0127], ["N", 0.4968, 0.8359, 0.013], ["N", 0.4971, 0.3356, 0.0132], ["N", 0.668, 0.6667, 0.0128], ["N", 0.8312, 0.0016, 0.0133], ["N", 0.6624, 0.1649, 0.0134], ["N", 0.8336, 0.4987, 0.0133], ["N", 0.9972, 0.8285, 0.0143], ["N", 0.998, 0.3332, 0.0125], ["Ga", 0.1665, 0.6642, 0.0547], ["Ga", 0.3358, 0.0022, 0.0544], ["Ga", 0.1653, 0.1665, 0.0538], ["Ga", 0.3337, 0.4991, 0.0532], ["Ga", 0.4998, 0.8338, 0.0534], ["Ga", 0.498, 0.3345, 0.0543], ["Ga", 0.6662, 0.6663, 0.0532], ["Ga", 0.8331, 0.0005, 0.0535], ["Ga", 0.6667, 0.1643, 0.0543], ["Ga", 0.8357, 0.5019, 0.0544], ["Ga", 0.9979, 0.8332, 0.0549], ["Ga", 0.9999, 0.3329, 0.053], ["N", 0.0, 0.5, 0.0673], ["N", 0.1667, 0.8333, 0.0673], ["N", 0.0, 0.0, 0.0673], ["N", 0.1667, 0.3333, 0.0673], ["N", 0.3333, 0.6667, 0.0673], ["N", 0.3333, 0.1667, 0.0673], ["N", 0.5, 0.5, 0.0673], ["N", 0.6667, 0.8333, 0.0673], ["N", 0.5, 0.0, 0.0673], ["N", 0.6667, 0.3333, 0.0673], ["N", 0.8333, 0.6667, 0.0673], ["N", 0.8333, 0.1667, 0.0673], ["Ga", 0.0, 0.5, 0.108], ["Ga", 0.1667, 0.8333, 0.108], ["Ga", 0.0, 0.0, 0.108], ["Ga", 0.1667, 0.3333, 0.108], ["Ga", 0.3333, 0.6667, 0.108], ["Ga", 0.3333, 0.1667, 0.108], ["Ga", 0.5, 0.5, 0.108], ["Ga", 0.6667, 0.8333, 0.108], ["Ga", 0.5, 0.0, 0.108], ["Ga", 0.6667, 0.3333, 0.108], ["Ga", 0.8333, 0.6667, 0.108], ["Ga", 0.8333, 0.1667, 0.108], ["N", 0.1667, 0.6667, 0.1213], ["N", 0.3333, 1.0, 0.1213], ["N", 0.1667, 0.1667, 0.1213], ["N", 0.3333, 0.5, 0.1213], ["N", 0.5, 0.8333, 0.1213], ["N", 0.5, 0.3333, 0.1213], ["N", 0.6667, 0.6667, 0.1213], ["N", 0.8333, 1.0, 0.1213], ["N", 0.6667, 0.1667, 0.1213], ["N", 0.8333, 0.5, 0.1213], ["N", 0.0, 0.8333, 0.1213], ["N", 1.0, 0.3333, 0.1213], ["Ga", 0.1667, 0.6667, 0.162], ["Ga", 0.3333, 1.0, 0.162], ["Ga", 0.1667, 0.1667, 0.162], ["Ga", 0.3333, 0.5, 0.162], ["Ga", 0.5, 0.8333, 0.162], ["Ga", 0.5, 0.3333, 0.162], ["Ga", 0.6667, 0.6667, 0.162], ["Ga", 0.8333, 1.0, 0.162], ["Ga", 0.6667, 0.1667, 0.162], ["Ga", 0.8333, 0.5, 0.162], ["Ga", 0.0, 0.8333, 0.162], ["Ga", 1.0, 0.3333, 0.162], ["N", 0.0, 0.5, 0.1753], ["N", 0.1667, 0.8333, 0.1753], ["N", 0.0, 0.0, 0.1753], ["N", 0.1667, 0.3333, 0.1753], ["N", 0.3333, 0.6667, 0.1753], ["N", 0.3333, 0.1667, 0.1753], ["N", 0.5, 0.5, 0.1753], ["N", 0.6667, 0.8333, 0.1753], ["N", 0.5, 0.0, 0.1753], ["N", 0.6667, 0.3333, 0.1753], ["N", 0.8333, 0.6667, 0.1753], ["N", 0.8333, 0.1667, 0.1753], ["Ga", 0.0, 0.5, 0.216], ["Ga", 0.1667, 0.8333, 0.216], ["Ga", 0.0, 0.0, 0.216], ["Ga", 0.1667, 0.3333, 0.216], ["Ga", 0.3333, 0.6667, 0.216], ["Ga", 0.3333, 0.1667, 0.216], ["Ga", 0.5, 0.5, 0.216], ["Ga", 0.6667, 0.8333, 0.216], ["Ga", 0.5, 0.0, 0.216], ["Ga", 0.6667, 0.3333, 0.216], ["Ga", 0.8333, 0.6667, 0.216], ["Ga", 0.8333, 0.1667, 0.216], ["N", 0.1667, 0.6667, 0.2293], ["N", 0.3333, 1.0, 0.2293], ["N", 0.1667, 0.1667, 0.2293], ["N", 0.3333, 0.5, 0.2293], ["N", 0.5, 0.8333, 0.2293], ["N", 0.5, 0.3333, 0.2293], ["N", 0.6667, 0.6667, 0.2293], ["N", 0.8333, 1.0, 0.2293], ["N", 0.6667, 0.1667, 0.2293], ["N", 0.8333, 0.5, 0.2293], ["N", 0.0, 0.8333, 0.2293], ["N", 1.0, 0.3333, 0.2293], ["H", 0.3333, 1.0, 0.2505], ["H", 0.1667, 0.1667, 0.2505], ["H", 0.3333, 0.5, 0.2505], ["H", 0.5, 0.8333, 0.2505], ["H", 0.6667, 0.6667, 0.2505], ["H", 0.6667, 0.1667, 0.2505], ["H", 0.8333, 0.5, 0.2505], ["H", 0.0, 0.8333, 0.2505], ["H", 1.0, 0.3333, 0.2505], ["In", 0.4859, 0.8319, 0.9443], ["In", 0.5055, 0.6237, 0.7678], ["O", 0.2733, 0.1738, 0.8535], ["O", 0.0721, 0.878, 0.675], ["O", 0.5882, 0.559, 0.8994], ["O", 0.9437, 0.2273, 0.7394], ["O", 0.4272, 0.7565, 0.905], ["Y", 0.4364, 0.8571, 0.8247], ["O", 0.883, 0.7131, 0.9035], ["O", 0.5411, 0.3517, 0.6842], ["In", 0.0883, 0.0373, 0.8277], ["Y", 0.7157, 0.7087, 0.9348], ["O", 0.3808, 0.6713, 0.7935], ["O", 0.0512, 0.3671, 0.7877], ["O", 0.7533, 0.2866, 0.7816], ["O", 0.2429, 0.8823, 0.7314], ["N", 0.0253, 0.3358, 0.8489], ["O", 0.9783, 0.9629, 0.9631], ["N", 0.3291, 0.1538, 0.6257], ["Y", 0.446, 0.6096, 0.8743], ["O", 0.1034, 0.7885, 0.6194], ["In", 0.0227, 0.9315, 0.8981], ["O", 0.658, 0.0218, 0.8097], ["O", 0.0545, 0.9748, 0.7561], ["O", 0.2423, 0.1562, 0.7963], ["O", 0.6746, 0.1088, 0.8841], ["Y", 0.6953, 0.2034, 0.9253], ["O", 0.2356, 0.7329, 0.6763], ["O", 0.3496, 0.4645, 0.8398], ["Y", 0.061, 0.701, 0.7041], ["In", 0.3434, 0.043, 0.9363], ["O", 0.7452, 0.6848, 0.6616], ["O", 0.0105, 0.5083, 0.6225], ["O", 0.1411, 0.6751, 0.8048], ["O", 0.0819, 0.5818, 0.7389], ["O", 0.8374, 0.6482, 0.9613], ["In", 0.1272, 0.2523, 0.8773], ["O", 0.1533, 0.1432, 0.9125], ["N", 0.4986, 0.0165, 0.9575], ["O", 0.4427, 0.0269, 0.6801], ["Y", 0.1733, 0.4888, 0.9338], ["O", 0.3038, 0.6759, 0.8534], ["O", 0.4474, 0.9731, 0.6205], ["O", 0.0144, 0.0033, 0.6216], ["O", 0.8977, 0.5492, 0.6769], ["Y", 0.8678, 0.2293, 0.8153], ["N", 0.72, 0.3869, 0.624], ["O", 0.8434, 0.5822, 0.7783], ["In", 0.8818, 0.7793, 0.7642], ["O", 0.5668, 0.5296, 0.7304], ["O", 0.3627, 0.6638, 0.6228], ["O", 0.0178, 0.359, 0.6729], ["In", 0.8556, 0.3172, 0.6427], ["O", 0.8807, 0.7428, 0.7205], ["Y", 0.8974, 0.6229, 0.6374], ["Y", 0.0876, 0.1968, 0.768], ["O", 0.3609, 0.9437, 0.856], ["Y", 0.524, 0.6457, 0.6479], ["In", 0.5216, 0.3172, 0.6396], ["In", 0.403, 0.3292, 0.8232], ["O", 0.8155, 0.9294, 0.9139], ["O", 0.5088, 0.4843, 0.6209], ["In", 0.7549, 0.8853, 0.8108], ["O", 0.6698, 0.8362, 0.6229], ["O", 0.9859, 0.2929, 0.9103], ["O", 0.6464, 0.8183, 0.9627], ["In", 0.9261, 0.4013, 0.7542], ["Y", 0.8514, 0.9148, 0.6512], ["O", 0.3529, 0.5108, 0.6758], ["Y", 0.1904, 0.533, 0.6517], ["Y", 0.5981, 0.069, 0.7681], ["O", 0.2425, 0.2097, 0.7363], ["O", 0.941, 0.0841, 0.8034], ["Y", 0.0781, 0.0087, 0.7085], ["O", 0.0111, 0.512, 0.9601], ["O", 0.5759, 0.8327, 0.6791], ["In", 0.2665, 0.7838, 0.8857], ["In", 0.1739, 0.198, 0.639], ["O", 0.7532, 0.3929, 0.7259], ["Y", 0.6387, 0.4067, 0.7634], ["In", 0.8995, 0.2003, 0.6983], ["In", 0.5877, 0.1993, 0.7054], ["O", 0.6261, 0.8168, 0.8474], ["N", 0.8133, 0.1243, 0.6263], ["In", 0.957, 0.4188, 0.8795], ["O", 0.1859, 0.8851, 0.912], ["N", 0.4954, 0.2182, 0.9128], ["In", 0.952, 0.6491, 0.8162], ["O", 0.2879, 0.4342, 0.9012], ["O", 0.8042, 0.4226, 0.9071], ["Y", 0.9744, 0.1271, 0.9401], ["O", 0.7269, 0.187, 0.6777], ["O", 0.3177, 0.659, 0.9625], ["N", 0.706, 0.8108, 0.769], ["O", 0.1859, 0.19, 0.6813], ["Y", 0.3639, 0.3683, 0.7039], ["O", 0.8875, 0.5383, 0.8522], ["O", 0.1015, 0.5994, 0.9033], ["O", 0.5193, 0.5089, 0.9587], ["Y", 0.6746, 0.8491, 0.7204], ["In", 0.7294, 0.5511, 0.6992], ["Y", 0.4677, 0.1585, 0.8694], ["In", 0.9539, 0.6129, 0.9307], ["Y", 0.2571, 0.7311, 0.7643], ["O", 0.1665, 0.3581, 0.6209], ["In", 0.7223, 0.5125, 0.8778], ["O", 0.3846, 0.9484, 0.7848], ["O", 0.4352, 0.7342, 0.7362], ["Y", 0.1977, 0.5127, 0.8218], ["Y", 0.2616, 0.9352, 0.6479], ["Y", 0.6058, 0.9983, 0.648], ["O", 0.4971, 0.184, 0.7474], ["In", 0.4062, 0.8498, 0.7035], ["O", 0.8157, 0.171, 0.9606], ["O", 0.8757, 0.998, 0.6956], ["N", 0.9724, 0.027, 0.8638], ["O", 0.6222, 0.0163, 0.7259], ["In", 0.7643, 0.9845, 0.876], ["O", 0.9352, 0.8299, 0.8121], ["O", 0.4891, 0.4431, 0.7865], ["O", 0.5792, 0.3604, 0.8478], ["In", 0.2847, 0.0557, 0.7609], ["O", 0.1596, 0.3228, 0.9609], ["O", 0.3254, 0.1795, 0.9629], ["Y", 0.3897, 0.3421, 0.9288]]}, "structure_after_r2scan": {"lattice_angstrom": [[9.567, 5.524, 0.0], [-9.567, 5.524, 0.0], [0.0, 0.0, 48.104]], "sites_fractional": [["Ga", 0.009, 0.501, 0.5835], ["Ga", 0.1624, 0.8265, 0.583], ["Ga", 0.0036, 0.0037, 0.583], ["Ga", 0.1678, 0.3388, 0.5829], ["Ga", 0.3422, 0.6687, 0.5853], ["Ga", 0.3354, 0.1643, 0.5852], ["Ga", 0.498, 0.4927, 0.5832], ["Ga", 0.6694, 0.8374, 0.5843], ["Ga", 0.494, 0.9984, 0.5834], ["Ga", 0.678, 0.3381, 0.5853], ["Ga", 0.8325, 0.6678, 0.5728], ["Ga", 0.8314, 0.1573, 0.587], ["N", 0.174, 0.6661, 0.5701], ["N", 0.3268, 0.9962, 0.5697], ["N", 0.1708, 0.1705, 0.5706], ["N", 0.3372, 0.5016, 0.5696], ["N", 0.5039, 0.8357, 0.5703], ["N", 0.5052, 0.3299, 0.5705], ["N", 0.6633, 0.6661, 0.57], ["N", 0.8357, 0.9976, 0.5698], ["N", 0.6671, 0.1659, 0.5713], ["N", 0.8424, 0.5042, 0.5691], ["N", 0.0007, 0.8363, 0.5687], ["N", 0.9957, 0.3292, 0.5704], ["Ga", 0.1684, 0.6664, 0.5297], ["Ga", 0.3331, 0.0003, 0.5296], ["Ga", 0.1682, 0.168, 0.5299], ["Ga", 0.3333, 0.5005, 0.5296], ["Ga", 0.4999, 0.8336, 0.5299], ["Ga", 0.5005, 0.3319, 0.5301], ["Ga", 0.6627, 0.6669, 0.5285], ["Ga", 0.8335, 0.0005, 0.5297], ["Ga", 0.667, 0.1662, 0.5306], ["Ga", 0.8342, 0.497, 0.5283], ["Ga", 0.0032, 0.8369, 0.528], ["Ga", 0.9987, 0.3316, 0.53], ["N", 0.0, 0.5, 0.516], ["N", 0.1667, 0.8333, 0.516], ["N", 0.0, 0.0, 0.516], ["N", 0.1667, 0.3333, 0.516], ["N", 0.3333, 0.6667, 0.516], ["N", 0.3333, 0.1667, 0.516], ["N", 0.5, 0.5, 0.516], ["N", 0.6667, 0.8333, 0.516], ["N", 0.5, 0.0, 0.516], ["N", 0.6667, 0.3333, 0.516], ["N", 0.8333, 0.6667, 0.516], ["N", 0.8333, 0.1667, 0.516], ["Ga", 0.0, 0.5, 0.4753], ["Ga", 0.1667, 0.8333, 0.4753], ["Ga", 0.0, 0.0, 0.4753], ["Ga", 0.1667, 0.3333, 0.4753], ["Ga", 0.3333, 0.6667, 0.4753], ["Ga", 0.3333, 0.1667, 0.4753], ["Ga", 0.5, 0.5, 0.4753], ["Ga", 0.6667, 0.8333, 0.4753], ["Ga", 0.5, 0.0, 0.4753], ["Ga", 0.6667, 0.3333, 0.4753], ["Ga", 0.8333, 0.6667, 0.4753], ["Ga", 0.8333, 0.1667, 0.4753], ["N", 0.1667, 0.6667, 0.462], ["N", 0.3333, 1.0, 0.462], ["N", 0.1667, 0.1667, 0.462], ["N", 0.3333, 0.5, 0.462], ["N", 0.5, 0.8333, 0.462], ["N", 0.5, 0.3333, 0.462], ["N", 0.6667, 0.6667, 0.462], ["N", 0.8333, 1.0, 0.462], ["N", 0.6667, 0.1667, 0.462], ["N", 0.8333, 0.5, 0.462], ["N", 0.0, 0.8333, 0.462], ["N", 1.0, 0.3333, 0.462], ["Ga", 0.1667, 0.6667, 0.4213], ["Ga", 0.3333, 1.0, 0.4213], ["Ga", 0.1667, 0.1667, 0.4213], ["Ga", 0.3333, 0.5, 0.4213], ["Ga", 0.5, 0.8333, 0.4213], ["Ga", 0.5, 0.3333, 0.4213], ["Ga", 0.6667, 0.6667, 0.4213], ["Ga", 0.8333, 1.0, 0.4213], ["Ga", 0.6667, 0.1667, 0.4213], ["Ga", 0.8333, 0.5, 0.4213], ["Ga", 0.0, 0.8333, 0.4213], ["Ga", 1.0, 0.3333, 0.4213], ["N", 0.0, 0.5, 0.408], ["N", 0.1667, 0.8333, 0.408], ["N", 0.0, 0.0, 0.408], ["N", 0.1667, 0.3333, 0.408], ["N", 0.3333, 0.6667, 0.408], ["N", 0.3333, 0.1667, 0.408], ["N", 0.5, 0.5, 0.408], ["N", 0.6667, 0.8333, 0.408], ["N", 0.5, 0.0, 0.408], ["N", 0.6667, 0.3333, 0.408], ["N", 0.8333, 0.6667, 0.408], ["N", 0.8333, 0.1667, 0.408], ["Ga", 0.0, 0.5, 0.3673], ["Ga", 0.1667, 0.8333, 0.3673], ["Ga", 0.0, 0.0, 0.3673], ["Ga", 0.1667, 0.3333, 0.3673], ["Ga", 0.3333, 0.6667, 0.3673], ["Ga", 0.3333, 0.1667, 0.3673], ["Ga", 0.5, 0.5, 0.3673], ["Ga", 0.6667, 0.8333, 0.3673], ["Ga", 0.5, 0.0, 0.3673], ["Ga", 0.6667, 0.3333, 0.3673], ["Ga", 0.8333, 0.6667, 0.3673], ["Ga", 0.8333, 0.1667, 0.3673], ["N", 0.1667, 0.6667, 0.354], ["N", 0.3333, 1.0, 0.354], ["N", 0.1667, 0.1667, 0.354], ["N", 0.3333, 0.5, 0.354], ["N", 0.5, 0.8333, 0.354], ["N", 0.5, 0.3333, 0.354], ["N", 0.6667, 0.6667, 0.354], ["N", 0.8333, 1.0, 0.354], ["N", 0.6667, 0.1667, 0.354], ["N", 0.8333, 0.5, 0.354], ["N", 0.0, 0.8333, 0.354], ["N", 1.0, 0.3333, 0.354], ["H", 0.3333, 1.0, 0.3328], ["H", 0.1667, 0.1667, 0.3328], ["H", 0.3333, 0.5, 0.3328], ["H", 0.5, 0.8333, 0.3328], ["H", 0.6667, 0.6667, 0.3328], ["H", 0.6667, 0.1667, 0.3328], ["H", 0.8333, 0.5, 0.3328], ["H", 0.0, 0.8333, 0.3328], ["H", 1.0, 0.3333, 0.3328], ["Ga", 0.9984, 0.4985, 0.998], ["Ga", 0.1653, 0.8325, 0.0073], ["Ga", 0.997, 0.9958, 0.9995], ["Ga", 0.1653, 0.3312, 0.9989], ["Ga", 0.3317, 0.6645, 0.9999], ["Ga", 0.3272, 0.1684, 0.0002], ["Ga", 0.502, 0.5049, 0.9966], ["Ga", 0.6653, 0.8352, 0.0004], ["Ga", 0.4972, 0.0027, 0.997], ["Ga", 0.6636, 0.3337, 0.007], ["Ga", 0.833, 0.6654, 0.9989], ["Ga", 0.8289, 0.1675, 0.9984], ["N", 0.164, 0.6642, 0.0136], ["N", 0.3323, 0.0023, 0.0132], ["N", 0.1615, 0.1648, 0.0139], ["N", 0.3339, 0.4986, 0.0126], ["N", 0.4965, 0.8359, 0.0129], ["N", 0.4974, 0.3361, 0.0131], ["N", 0.6679, 0.6674, 0.0128], ["N", 0.8313, 0.0023, 0.0132], ["N", 0.6621, 0.1654, 0.0134], ["N", 0.8337, 0.4995, 0.0133], ["N", 0.997, 0.8292, 0.0142], ["N", 0.9981, 0.3339, 0.0125], ["Ga", 0.1666, 0.6644, 0.0545], ["Ga", 0.3356, 0.0022, 0.0543], ["Ga", 0.1652, 0.1667, 0.0538], ["Ga", 0.3336, 0.4992, 0.0531], ["Ga", 0.4997, 0.8338, 0.0533], ["Ga", 0.498, 0.3346, 0.0542], ["Ga", 0.6662, 0.6664, 0.0532], ["Ga", 0.833, 0.0005, 0.0534], ["Ga", 0.6666, 0.1645, 0.0543], ["Ga", 0.8356, 0.5019, 0.0543], ["Ga", 0.9978, 0.8332, 0.0547], ["Ga", 1.0, 0.333, 0.053], ["N", 0.0, 0.5, 0.0673], ["N", 0.1667, 0.8333, 0.0673], ["N", 0.0, 0.0, 0.0673], ["N", 0.1667, 0.3333, 0.0673], ["N", 0.3333, 0.6667, 0.0673], ["N", 0.3333, 0.1667, 0.0673], ["N", 0.5, 0.5, 0.0673], ["N", 0.6667, 0.8333, 0.0673], ["N", 0.5, 0.0, 0.0673], ["N", 0.6667, 0.3333, 0.0673], ["N", 0.8333, 0.6667, 0.0673], ["N", 0.8333, 0.1667, 0.0673], ["Ga", 0.0, 0.5, 0.108], ["Ga", 0.1667, 0.8333, 0.108], ["Ga", 0.0, 0.0, 0.108], ["Ga", 0.1667, 0.3333, 0.108], ["Ga", 0.3333, 0.6667, 0.108], ["Ga", 0.3333, 0.1667, 0.108], ["Ga", 0.5, 0.5, 0.108], ["Ga", 0.6667, 0.8333, 0.108], ["Ga", 0.5, 0.0, 0.108], ["Ga", 0.6667, 0.3333, 0.108], ["Ga", 0.8333, 0.6667, 0.108], ["Ga", 0.8333, 0.1667, 0.108], ["N", 0.1667, 0.6667, 0.1213], ["N", 0.3333, 1.0, 0.1213], ["N", 0.1667, 0.1667, 0.1213], ["N", 0.3333, 0.5, 0.1213], ["N", 0.5, 0.8333, 0.1213], ["N", 0.5, 0.3333, 0.1213], ["N", 0.6667, 0.6667, 0.1213], ["N", 0.8333, 1.0, 0.1213], ["N", 0.6667, 0.1667, 0.1213], ["N", 0.8333, 0.5, 0.1213], ["N", 0.0, 0.8333, 0.1213], ["N", 1.0, 0.3333, 0.1213], ["Ga", 0.1667, 0.6667, 0.162], ["Ga", 0.3333, 1.0, 0.162], ["Ga", 0.1667, 0.1667, 0.162], ["Ga", 0.3333, 0.5, 0.162], ["Ga", 0.5, 0.8333, 0.162], ["Ga", 0.5, 0.3333, 0.162], ["Ga", 0.6667, 0.6667, 0.162], ["Ga", 0.8333, 1.0, 0.162], ["Ga", 0.6667, 0.1667, 0.162], ["Ga", 0.8333, 0.5, 0.162], ["Ga", 0.0, 0.8333, 0.162], ["Ga", 1.0, 0.3333, 0.162], ["N", 0.0, 0.5, 0.1753], ["N", 0.1667, 0.8333, 0.1753], ["N", 0.0, 0.0, 0.1753], ["N", 0.1667, 0.3333, 0.1753], ["N", 0.3333, 0.6667, 0.1753], ["N", 0.3333, 0.1667, 0.1753], ["N", 0.5, 0.5, 0.1753], ["N", 0.6667, 0.8333, 0.1753], ["N", 0.5, 0.0, 0.1753], ["N", 0.6667, 0.3333, 0.1753], ["N", 0.8333, 0.6667, 0.1753], ["N", 0.8333, 0.1667, 0.1753], ["Ga", 0.0, 0.5, 0.216], ["Ga", 0.1667, 0.8333, 0.216], ["Ga", 0.0, 0.0, 0.216], ["Ga", 0.1667, 0.3333, 0.216], ["Ga", 0.3333, 0.6667, 0.216], ["Ga", 0.3333, 0.1667, 0.216], ["Ga", 0.5, 0.5, 0.216], ["Ga", 0.6667, 0.8333, 0.216], ["Ga", 0.5, 0.0, 0.216], ["Ga", 0.6667, 0.3333, 0.216], ["Ga", 0.8333, 0.6667, 0.216], ["Ga", 0.8333, 0.1667, 0.216], ["N", 0.1667, 0.6667, 0.2293], ["N", 0.3333, 1.0, 0.2293], ["N", 0.1667, 0.1667, 0.2293], ["N", 0.3333, 0.5, 0.2293], ["N", 0.5, 0.8333, 0.2293], ["N", 0.5, 0.3333, 0.2293], ["N", 0.6667, 0.6667, 0.2293], ["N", 0.8333, 1.0, 0.2293], ["N", 0.6667, 0.1667, 0.2293], ["N", 0.8333, 0.5, 0.2293], ["N", 0.0, 0.8333, 0.2293], ["N", 1.0, 0.3333, 0.2293], ["H", 0.3333, 1.0, 0.2505], ["H", 0.1667, 0.1667, 0.2505], ["H", 0.3333, 0.5, 0.2505], ["H", 0.5, 0.8333, 0.2505], ["H", 0.6667, 0.6667, 0.2505], ["H", 0.6667, 0.1667, 0.2505], ["H", 0.8333, 0.5, 0.2505], ["H", 0.0, 0.8333, 0.2505], ["H", 1.0, 0.3333, 0.2505], ["In", 0.4858, 0.8338, 0.9441], ["In", 0.5093, 0.6288, 0.7683], ["O", 0.2701, 0.1788, 0.8538], ["O", 0.0697, 0.878, 0.6744], ["O", 0.5849, 0.5602, 0.8994], ["O", 0.9525, 0.2363, 0.7392], ["O", 0.43, 0.7639, 0.9045], ["Y", 0.4389, 0.8612, 0.8253], ["O", 0.8785, 0.7131, 0.9035], ["O", 0.5456, 0.3558, 0.6841], ["In", 0.0877, 0.0395, 0.828], ["Y", 0.7109, 0.7063, 0.935], ["O", 0.383, 0.6767, 0.7936], ["O", 0.0544, 0.3697, 0.7878], ["O", 0.7554, 0.2881, 0.7813], ["O", 0.2443, 0.8872, 0.731], ["N", 0.0257, 0.3392, 0.849], ["O", 0.9803, 0.966, 0.963], ["N", 0.3322, 0.1566, 0.6252], ["Y", 0.4439, 0.6112, 0.8744], ["O", 0.1071, 0.7923, 0.6195], ["In", 0.0172, 0.9317, 0.8985], ["O", 0.6595, 0.024, 0.8097], ["O", 0.0565, 0.9776, 0.7559], ["O", 0.2441, 0.1592, 0.7966], ["O", 0.6734, 0.1099, 0.8845], ["Y", 0.693, 0.2047, 0.9252], ["O", 0.2358, 0.7335, 0.6761], ["O", 0.3513, 0.4704, 0.8394], ["Y", 0.0634, 0.7037, 0.7043], ["In", 0.3423, 0.0443, 0.9361], ["O", 0.7468, 0.6831, 0.6616], ["O", 0.0145, 0.5103, 0.6222], ["O", 0.1407, 0.6767, 0.8045], ["O", 0.0867, 0.587, 0.7389], ["O", 0.8359, 0.649, 0.9613], ["In", 0.1233, 0.2528, 0.8773], ["O", 0.1485, 0.1432, 0.9127], ["N", 0.4965, 0.0172, 0.9576], ["O", 0.4454, 0.0293, 0.6803], ["Y", 0.1689, 0.4884, 0.9339], ["O", 0.3034, 0.6795, 0.8536], ["O", 0.4503, 0.9746, 0.6206], ["O", 0.015, 0.0059, 0.6217], ["O", 0.9029, 0.5496, 0.6769], ["Y", 0.8705, 0.2315, 0.815], ["N", 0.7229, 0.3898, 0.6236], ["O", 0.8459, 0.5837, 0.7783], ["In", 0.8848, 0.7818, 0.7643], ["O", 0.57, 0.5345, 0.7304], ["O", 0.3642, 0.6635, 0.623], ["O", 0.0198, 0.3506, 0.6722], ["In", 0.8584, 0.3184, 0.6423], ["O", 0.8854, 0.7446, 0.7206], ["Y", 0.9023, 0.6248, 0.6377], ["Y", 0.0894, 0.1984, 0.7681], ["O", 0.3577, 0.9461, 0.8561], ["Y", 0.5266, 0.6476, 0.6482], ["In", 0.5248, 0.3194, 0.6396], ["In", 0.4025, 0.3334, 0.8233], ["O", 0.8128, 0.9294, 0.9142], ["O", 0.5093, 0.4855, 0.621], ["In", 0.756, 0.8869, 0.8111], ["O", 0.6751, 0.837, 0.6231], ["O", 0.9816, 0.2931, 0.9105], ["O", 0.6454, 0.8191, 0.9627], ["In", 0.9302, 0.4065, 0.7545], ["Y", 0.857, 0.9133, 0.6521], ["O", 0.3549, 0.511, 0.6757], ["Y", 0.1917, 0.5318, 0.652], ["Y", 0.6006, 0.07, 0.768], ["O", 0.2457, 0.214, 0.7366], ["O", 0.9426, 0.0859, 0.8033], ["Y", 0.0838, 0.0111, 0.7088], ["O", 0.01, 0.5142, 0.9602], ["O", 0.5787, 0.8339, 0.6795], ["In", 0.2648, 0.7858, 0.8859], ["In", 0.1773, 0.2001, 0.6392], ["O", 0.7562, 0.3969, 0.7258], ["Y", 0.6412, 0.4095, 0.7636], ["In", 0.8937, 0.1981, 0.6989], ["In", 0.5913, 0.2028, 0.7055], ["O", 0.624, 0.8182, 0.8475], ["N", 0.8123, 0.1255, 0.6255], ["In", 0.9535, 0.4193, 0.8795], ["O", 0.1806, 0.8832, 0.9127], ["N", 0.4923, 0.2202, 0.913], ["In", 0.9519, 0.6497, 0.8165], ["O", 0.2852, 0.4365, 0.9014], ["O", 0.8015, 0.4243, 0.9071], ["Y", 0.9708, 0.1276, 0.9402], ["O", 0.7282, 0.1917, 0.677], ["O", 0.3175, 0.6595, 0.9621], ["N", 0.7095, 0.8141, 0.769], ["O", 0.1984, 0.1887, 0.6811], ["Y", 0.3682, 0.3708, 0.7041], ["O", 0.8854, 0.5399, 0.8525], ["O", 0.1, 0.6001, 0.9031], ["O", 0.5181, 0.5086, 0.9588], ["Y", 0.6782, 0.8531, 0.721], ["In", 0.7333, 0.5536, 0.6993], ["Y", 0.4625, 0.1606, 0.8695], ["In", 0.9544, 0.6165, 0.9305], ["Y", 0.2595, 0.7374, 0.7647], ["O", 0.1675, 0.3583, 0.6208], ["In", 0.72, 0.5144, 0.8781], ["O", 0.3865, 0.9535, 0.7851], ["O", 0.4423, 0.7489, 0.737], ["Y", 0.198, 0.5171, 0.8218], ["Y", 0.264, 0.9407, 0.6479], ["Y", 0.6102, 0.0001, 0.6477], ["O", 0.5006, 0.1865, 0.7473], ["In", 0.4071, 0.8512, 0.7031], ["O", 0.8133, 0.1721, 0.9608], ["O", 0.8806, 0.9998, 0.696], ["N", 0.9679, 0.0256, 0.8637], ["O", 0.6404, 0.0304, 0.7256], ["In", 0.761, 0.984, 0.8763], ["O", 0.9383, 0.832, 0.812], ["O", 0.4922, 0.4472, 0.7865], ["O", 0.5771, 0.3621, 0.848], ["In", 0.2885, 0.0612, 0.7612], ["O", 0.1584, 0.3232, 0.9608], ["O", 0.3232, 0.1793, 0.9631], ["Y", 0.3834, 0.3416, 0.9294]]}, "definitions": "The barrier for holes is the channel's valence edge less the insulator's, and that for electrons is the insulator's conduction edge less the channel's. By our own rule, the glass's valence edge passes over one filled level for every 20 anions, which in oxides usually puts it 0.2 to 0.7 eV under the highest, and with nitrogen can put it further. Its conduction edge passes over up to as many empty levels that are spread over fewer than ten atoms.", "run_times": ["r²SCAN and HSE06 on the channel's crystal (4 atoms): 11 s on 16 vCPUs (Intel Xeon).", "melt, quench and vibrations of the glass with PET-MAD, 6 runs (107 atoms): 1,765 to 1,894 s each on 4 vCPUs (AMD EPYC).", "r²SCAN relaxation of the glass in the DFT code, 6 runs (107 atoms): 150 to 512 s each on 16 vCPUs (AMD EPYC, Intel Xeon).", "levels of the glass in the DFT code, once with HSE06 and twice with dielectric-dependent PBE0, 6 runs (107 atoms): 291 to 744 s each on 16 vCPUs (AMD EPYC, Intel Xeon).", "melt and quench of the insulator on the channel with PET-MAD, 10 runs (293 atoms): 664 to 1,502 s each on 16 vCPUs (AMD EPYC, Intel Xeon).", "r²SCAN relaxation of the stack in the DFT code, 10 runs (383 atoms): 499 to 1,535 s each on 16 vCPUs (Intel Xeon)."]}